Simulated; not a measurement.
{"formula": "Tl3CuZn2F9", "space_group": "C2/m", "property": "magnetic ordering temperature, exchange couplings and magnons", "method": {"name": "r²SCAN+U (U = 3 eV on Cu) fit to collinear orders' energies, with a classical Monte Carlo", "program": "The DFT code and UppASD 6.0.2", "known_error": "Our tests had too few crystals with such spins to give its error."}, "notes": ["These values belong to the calculated collinear order, which may well not be the real one, and another order would have others.", "The couplings are from the energies of collinear orders, with the relaxed crystal held. 17 runs were made, in cells of up to 60 atoms. The k-meshes have 12 to 24 points.", "The Curie–Weiss temperature is much rougher than an ordering temperature, and can have the wrong sign where couplings compete.", "With the same couplings, quantum spins S would have mean-field and Curie–Weiss temperatures (S + 1)/S times as large as these classical ones.", "With a U the couplings and magnons may still be too strong. Classical spins order too low, which can hide that in the temperature.", "The values leave out spin–orbit coupling.", "The remaining notes are on the crystal's structure and ground state.", "In our tests on five chlorides and bromides, the gap in r²SCAN with a U was up to 1.5 eV too narrow. We have tested no fluoride, whose gap may be several eV too narrow.", "r²SCAN+U can choose the wrong magnetic order, or give one to a crystal that really has none.", "Where Cu is beyond divalent, the gap and the moments can be false: r²SCAN with a U gave both to LaCuO₃, whose films are paramagnetic metals (Wang et al., arXiv:2504.07369, 2025).", "With a U, an order of the d orbitals can distort a crystal far more than it really does."], "caution": "Some of these results are doubtful; see the notes after them.", "structure": {"cell": {"a": 10.261, "b": 5.744, "c": 7.156, "beta": 92.5}, "sites": [["Tl", "2a", 0, 0, 0], ["Tl", "4i", 0.3291, 0, 0.6645], ["Cu", "2c", 0, 0, 0.5], ["Zn", "4i", 0.3373, 0, 0.1647], ["F", "2b", 0, 0.5, 0], ["F", "4e", 0.25, 0.25, 0], ["F", "4i", 0.1844, 0, 0.327], ["F", "8j", 0.0749, 0.2417, 0.6644]], "relaxed_in": "r²SCAN+U (U = 3 eV on Cu)", "starting_structure": "a calculated one from the Alexandria database"}, "values": {"neel_temperature_K": null}, "ground_state": {"method": "r²SCAN+U", "program": "dft", "energy_above_hull_meV_per_atom": 9, "magnetic_order": "antiferromagnetic"}, "notes_on_the_results": {"notes": ["Without a U, this fit gave KCuF₃ five times its measured temperature, so with spins on Cu none of the figures below is given as a value.", "They are fitted to E = −Σ J e·e over pairs of unit vectors, so a positive J favours parallel spins. There are 7 couplings, out to 9.2 Å, which take in those of longer bonds. The fit has no separate term for one bond within that reach, at 9.18 Å, so its coupling is either missing or taken in by others. The fit misses the energies by 0.01 meV per spin, where those energies span 2.1 meV per spin. The spins are Cu 1.0 μB, by the orders' net moments.", "The chief couplings in meV, each with the first atom's number of such neighbours and how their spins lie: Cu–Cu −0.98 (2 at 5.74 Å, opposed), +0.08 (4 at 5.88 Å, half opposed), −0.03 (2 at 7.16 Å, opposed), −0.02 (2 at 9.09 Å, parallel), −0.01 (2 at 9.09 Å, opposed), −0.01 (2 at 9.18 Å, parallel).", "All of one atom's couplings add up to: Cu +1.98 meV. In such a sum each counts as positive where it favours this order. In the model, parallel spins lie 1.9 meV per spin above this order, with the structure held.", "Cooled in UppASD, the model ends in a spiral or canted state, 0.01 meV per spin below this order. That gain is 0.9% of the cooled state's energy. In that state the Cu–Cu pairs at 5.88 Å that are opposed in this order have a mean cosine of +0.61, and the Cu–Cu pairs at 5.88 Å that are parallel in this order have a mean cosine of −0.50. The gain is under twice what the fit misses its own energies by, so it doesn't show which state is really lower.", "In a classical Monte Carlo (UppASD) the cooled state orders at 1.3 K, against 7.7 K in mean field. That state isn't the collinear order that was calculated. In one direction the order has next to no stiffness, so the Monte Carlo's figure depends much on the shape of the sample that was simulated, and isn't given as a value. The Curie–Weiss temperature is −6.8 K for these classical spins.", "The remaining notes are on the crystal's structure and ground state.", "The crystal's relaxation began in space group P-3m1 with 15 atoms in the primitive cell, and didn't keep that symmetry."]}, "run_times": {"this_property": ["r²SCAN+U single point, 17 runs (spin-polarised): from 17 s to 1.9 min (both of those: 60 atoms, 12 k-points) on 16 vCPUs, summing to 11 min.", "UppASD, classical Heisenberg Monte Carlo temperature scan with the model's ground state (2 spins and 14 couplings per cell, supercells of some thousands of spins): 27 s on 16 vCPUs (AMD EPYC).", "Together these used 3.1 vCPU-hours."]}}